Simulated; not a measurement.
{"formula": "NaCu(SO4)F", "space_group": "C2/c", "property": "altermagnetism and spin splitting", "method": {"name": "r²SCAN+U (U = 3 eV on Cu)", "program": "dft", "known_error": "Its classing of a given order agreed with a second analysis for all 137 antiferromagnets in our tests, and r²SCAN overstated the largest splitting by 40% in the one metal that we set against photoemission (Yang et al., arXiv:2405.12575)."}, "notes": ["These values belong to the calculated collinear order, which may well not be the real one, and another order would have others.", "A mean splitting is over a k-mesh with points where symmetry allows no splitting, which in our tests made it typically 5% too low, and can hide most of a small one.", "The remaining notes are on the crystal's structure and ground state.", "In our tests on ten oxides and oxychlorides of divalent Cu, the gap in r²SCAN with a U missed measured ones by 0.4 eV on average, and was from 1.0 too narrow to 0.4 too wide.", "r²SCAN+U can choose the wrong magnetic order, or give one to a crystal that really has none."], "caution": "Some of these results are doubtful; see the notes after them.", "values": {"is_altermagnet": true, "largest_spin_moment_within_a_sphere_μB": 0.77, "wave_type": "d", "mean_splitting_in_the_top_1_eV_of_filled_states_eV": 0.042, "mean_splitting_in_the_bottom_1_eV_of_empty_states_eV": 0.015, "largest_splitting_in_those_filled_states_eV": 0.47, "is_clearly_below_other_sorts_of_order": false, "best_other_order_less_best_altermagnet_meV_per_magnetic_atom": 0.1}, "structure": {"cell": {"a": 6.757, "b": 8.529, "c": 6.852, "beta": 110.08}, "sites": [["Na", "4e", 0, 0.3495, 0.25], ["Cu", "4a", 0, 0, 0], ["S", "4e", 0, 0.6963, 0.25], ["O", "8f", 0.1139, 0.2009, 0.6452], ["O", "8f", 0.1511, 0.4031, 0.9063], ["F", "4e", 0, 0.0929, 0.25]], "relaxed_in": "r²SCAN+U (U = 3 eV on Cu)", "starting_structure": "a calculated one from the Materials Project"}, "ground_state": {"method": "r²SCAN+U", "program": "dft", "energy_above_hull_meV_per_atom": 0, "magnetic_order": "antiferromagnetic"}, "notes_on_the_results": {"notes": ["In the calculated order, spins are opposed in all of the Cu–Cu pairs at 3.43 Å. The real crystal's pattern can be another.", "It is an altermagnet, of d-wave type. No translation or inversion takes one spin's atoms to the other's, but a twofold rotation does. So the two spins' bands are split, with a sign that changes across two surfaces through Γ. Of the orders that were searched, the best that isn't an altermagnet lies within 0.5 meV per Cu of it, which is too close to rank. That compares the best order of each sort on the structure and k-points of the search's rougher runs, and so leaves out what each gains by relaxing. An order that alternates from cell to cell is no altermagnet. For each of the 5 distinct ways to double the cell, the one that is most like this order was also run, with no atom moved from this order's own relaxed structure. The lowest of those, which alternates across the (110) planes, lies within 0.5 meV per Cu of it, which is too close to rank. The energy that is given for the best other order counts the lowest of the doubled cells too.", "The splittings leave out spin–orbit coupling, and are between each band and the same band of the other spin at its k-point. The largest splitting found in the top 1 eV of the filled states is 0.47 eV, between −1.41 and −0.94 eV from the valence top, at a point near k = (0.33, 0.25, 0). Bands are paired in order of energy, which understates a splitting where they cross. Here k is in the reciprocal axes of the conventional cell."]}, "run_times": {"this_property": ["r²SCAN+U single point, 6 runs (spin-polarised): from 20 s to 39 s (both of those: 32 atoms, 72 k-points) on 16 vCPUs (AMD EPYC), summing to 2.9 min."]}}